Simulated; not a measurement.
{"formula": "SiO2", "space_group": "I-42d", "property": "point defect", "of": {"defect": "O vacancy"}, "method": {"name": "DD-RSH-CAM supercell at one k-point, with the atoms held where r²SCAN left them after a search in PBEsol, and corrected for its size", "program": "VASP 6.6.1, with our DFT code for the band gap and the permittivities, and pydefect 0.10.1 for the correction", "known_error": "Seven anion vacancies' levels were 0.2 eV from measured ones on average."}, "notes": ["Charges from +2 to 0 were calculated, in a supercell of 48 atoms whose images lie 9.9 Å apart. There, at one mean-value k-point, away from Γ, VASP relaxed seven defect structures with PBEsol, and then, with r²SCAN, the best at each charge that the defect held. A relaxation stops, often at its first step in the second functional, once it is predicted to gain under 4 meV more in the first or 8 meV in the second, and that gain is counted. One that runs out of steps may have up to 50 meV left. The size correction (after Kumagai and Oba) uses a static permittivity of 3.7 to 3.9 by axis.", "In our tests on nine oxides of Zn, Cd or main-group metals, DD-RSH-CAM's gap was always wider than the measured one, by 0.7 eV on average. So this gap may be too wide, and levels may lie nearer one edge or both than is given.", "The remaining notes are on the crystal's structure and ground state.", "A real form can lie above another if it is made at high pressure or temperature. DFT can also misrank two forms, as r²SCAN puts rutile above anatase, and hcp Co above bcc.", "The gap in r²SCAN is typically 20 to 30% too narrow, by our tests."], "caution": "Some of these results are doubtful; see the notes after them.", "values": {"host_band_gap_eV": 11.26, "stable_charges": null, "transition_levels": [{"charges": "+2/0", "above_valence_band_eV": null, "below_conduction_band_eV": null}]}, "structure": {"cell": {"a": 4.951, "c": 7.315}, "sites": [["Si", "4a", 0, 0, 0], ["O", "8d", 0.0972, 0.25, 0.125]], "relaxed_in": "r²SCAN", "starting_structure": "a calculated one from the Materials Project"}, "ground_state": {"method": "r²SCAN", "program": "our DFT code", "energy_above_hull_meV_per_atom": 6, "magnetic_order": "none"}, "notes_on_the_results": {"notes": ["VASP then ran DD-RSH-CAM on three of the defect's structures and on the perfect cell, with the atoms held. Those are the states that were stable in r²SCAN or might become so, and the hybrid hasn't tested any other charge. The valence-band top is the perfect cell's highest level, moved by r²SCAN's step from its k-point to the true top, and the gap of 11.3 eV is DD-RSH-CAM's by our DFT code. DD-RSH-CAM's share of exact exchange falls from 100% at short range to 47% at long range, which is the inverse of the crystal's electronic permittivity, and is half way between at 0.4 Å.", "The study in r²SCAN has these doubts. At a charge of +2, but for the move of the valence-band top to HSE06's, holes are bound hardly more deeply than in the perfect crystal, if at all, and may lie on the host. So that charge isn't counted. Whether a charge more positive than 0 is stable isn't known, since that turns on an energy that this method can't give. The hybrid ran only on its structures, so a level beside a charge of +2 isn't settled here either.", "As the Fermi level rises through the gap, the defect's charge seems to go from +2 to 0. (+2/0) isn't settled, and came out 4.05 eV above the valence-band top and 7.21 eV below the conduction-band bottom. It takes more than one electron at once (negative U), and there the charge +1 lies 0.24 eV higher. No negative state was found to be stable in the gap.", "Counting from the valence-band top, the study from r²SCAN's energies, in HSE06's gap of 7.7 eV, has (+2/0) at 1.61 eV. That puts (+2/0) 6.10 eV below HSE06's conduction-band bottom. Not all of that study's levels are settled.", "At a charge of +2, its 2 nearest Si (at first 1.61 Å away) move about 0.6 Å outwards. At a charge of 0, its 2 nearest Si (at first 1.61 Å away) move about 0.2 Å inwards.", "At a charge of +2, DD-RSH-CAM leaves a force of 0.7 eV/Å, net of any in the perfect cell, on an atom, so that state might gain up to some tenths of an eV by relaxing.", "No run was made at a negative charge, since the search stops where PBEsol shows no level of the defect's own for more electrons, so such a state isn't ruled out.", "The remaining notes are on the crystal's structure and ground state.", "The crystal lies 6 meV per atom above another structure of this formula, a measured one (COD 9005017) in space group P3_221."]}, "run_times": {"this_property": ["Our DFT code, r²SCAN DFPT permittivity and Born charges with their ground state (6 atoms, 5×5×5 k-mesh, further k-points of its own for the field's response): 7 s on 4 vCPUs (AMD EPYC).", "Our DFT code, RPA@r²SCAN dielectric matrix at one q-point with its ground state (6 atoms, 2×2×2 k-mesh, 805 empty bands, 150 eV screening cutoff): 8 s on 4 vCPUs (AMD EPYC).", "Our DFT code, DD-RSH-CAM single point (6 atoms, 75 k-points): 9 s on 16 vCPUs (AMD EPYC).", "Our DFT code, r²SCAN single point (6 atoms, 5×5×5 k-mesh): 5 s on 4 vCPUs (AMD EPYC).", "Our DFT code, HSE06 single point (6 atoms, 75 k-points): 6 s on 16 vCPUs (AMD EPYC).", "Our DFT code, r²SCAN single point with band energies (6 atoms, 6×6×6 k-mesh, bands at 4 k-points): 5 s on 4 vCPUs (AMD EPYC).", "Our DFT code, r²SCAN DFPT Γ-point phonons, permittivity and Born charges with their ground state (6 atoms, 5×5×5 k-mesh, further k-points of its own for the field's response): 15 s on 4 vCPUs (AMD EPYC).", "pydefect, finite-size charge corrections, 8 runs: 2 s each on 4 vCPUs, summing to 16 s.", "Its runs, timed or not, include those on the perfect crystal, and the semilocal search for the defect's structures."]}}